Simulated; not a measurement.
{"material": "amorphous Si₅₈Mg₄₂ oxide", "nominal_atomic_percent": {"Mg": 16.28, "O": 61.24, "Si": 22.48}, "how_its_cells_were_made": "The learned potential PET-MAD-S 1.6 cooled 6 melts of about 98 atoms (starting temperature 3600 to 4200 K) at 78 to 93 K/ps, with its pressure corrected to DFT's, to 45% of their starting temperature, and then to 300 K in a few ps. VASP, in r²SCAN+rVV10 without spin, then relaxed each glass's atoms and volume at 0 K. Springs kept the hot anions from pairing. So fast a quench leaves more disorder than a real glass has, and the composition may really crystallise or unmix.", "cell": "Number 6 of 6. One cell's values scatter about the glass's.", "atoms_in_the_cell": {"Mg": 16, "O": 62, "Si": 23}, "structure": {"method": "A learned potential's quench, last relaxed in r²SCAN+rVV10 by our DFT code.", "cubic_cell_side_angstrom": 10.731, "positions_angstrom": {"Mg": [[2.64, 9.91, 6.49], [10.72, 0.85, 4.25], [8.89, 9.11, 4.7], [2.76, 1.7, 4.91], [2.47, 8.07, 1.46], [8.36, 6.88, 2.86], [6.7, 4.52, 1.15], [4.8, 4.81, 7.83], [5.19, 7.43, 10.55], [0.86, 7.02, 7.2], [9.39, 8.7, 8.74], [9.82, 4.62, 7.89], [9.86, 9.31, 1.75], [3.73, 10.07, 3.58], [1.97, 4.05, 7.79], [6.95, 2.93, 9.03]], "O": [[8.1, 9.02, 2.75], [1.78, 1.39, 9.4], [9.98, 7.32, 1.82], [0.34, 3.45, 8.83], [8.54, 1.34, 0.8], [7.04, 0.83, 9.6], [3.38, 4.99, 6.55], [3.57, 5.28, 10.55], [3.57, 2.85, 0.9], [5.49, 4.93, 2.71], [1.56, 9.43, 0.33], [4.19, 3.6, 4.52], [6.22, 3.62, 7.31], [6.96, 6.26, 0.28], [5.59, 9.28, 10.14], [1.63, 8.26, 5.86], [5.09, 0.74, 0.77], [7.68, 7.48, 8.87], [0.97, 2.57, 4.78], [5.28, 6.55, 8.63], [10.6, 9.0, 3.88], [6.93, 6.62, 6.57], [8.32, 2.21, 6.85], [3.03, 7.75, 9.86], [0.64, 8.42, 8.69], [10.2, 4.73, 4.06], [3.59, 3.46, 8.84], [9.07, 0.32, 5.16], [1.74, 10.59, 4.79], [9.62, 6.43, 10.15], [9.05, 9.69, 10.48], [8.49, 4.66, 6.23], [1.98, 4.96, 4.27], [10.49, 0.35, 2.34], [8.75, 7.08, 4.77], [5.71, 3.68, 10.39], [0.58, 4.64, 6.46], [4.34, 10.03, 5.49], [1.71, 5.83, 8.61], [4.23, 7.09, 1.64], [5.71, 2.5, 2.51], [9.71, 1.26, 9.25], [6.6, 0.48, 6.36], [4.19, 6.33, 4.34], [0.27, 2.25, 0.54], [8.13, 4.92, 2.45], [9.57, 2.66, 2.75], [8.12, 4.66, 9.14], [3.52, 1.21, 3.03], [6.79, 9.15, 4.89], [8.7, 10.13, 7.56], [5.34, 9.67, 2.69], [2.69, 9.97, 8.49], [10.45, 4.75, 1.38], [2.85, 1.28, 6.93], [6.37, 7.27, 3.15], [9.62, 6.69, 7.25], [1.37, 6.5, 0.49], [6.82, 3.4, 4.71], [2.44, 8.62, 3.28], [5.82, 8.86, 7.33], [4.55, 0.89, 9.03]], "Si": [[1.87, 8.99, 9.56], [5.54, 0.11, 10.08], [1.35, 8.98, 4.42], [5.59, 3.58, 3.69], [9.94, 1.61, 1.58], [6.36, 7.44, 7.85], [4.08, 3.72, 10.36], [4.96, 6.49, 2.92], [8.03, 6.14, 9.81], [5.83, 9.83, 6.03], [9.57, 4.27, 2.66], [0.7, 4.16, 4.93], [0.34, 2.1, 9.66], [2.4, 6.24, 9.96], [3.42, 5.04, 4.97], [10.51, 6.25, 0.78], [8.59, 0.46, 10.15], [4.4, 1.75, 1.8], [8.26, 0.55, 6.54], [8.49, 6.33, 6.13], [6.58, 8.93, 3.25], [7.39, 3.44, 6.24], [3.02, 0.91, 8.48]]}}, "density": {"method": "The volume that VASP's r²SCAN+rVV10 gave after the learned potential's quench.", "known_error": "It was 4% from the measured density (root mean square) in 45 oxide glasses and dense films.", "g_per_cm3": 2.72}, "thermal_conductivity": {"method": "Calculated by the harmonic theory of Allen and Feldman, in r²SCAN+rVV10 without spin, by our plane-wave PAW DFT code. That relaxed the cell's atoms again at its volume, to 0.003 eV/Å, and found its force constants by perturbation theory, at 500 eV and Γ. They were interpolated to 4×4×4 wavevectors, with the long-ranged forces of the Born charges. A mode's diffusivity sums its couplings to the others by the heat flux, and we gave that sum's delta function a Gaussian's standard deviation of 1.4 meV, which is four spacings of the lower half of the modes. The modes have Bose–Einstein statistics, and the structure is frozen at every temperature. Anharmonicity, the long free paths of sound waves, any electrons' heat and a film's interfaces are left out.", "known_error": "It usually reads low, and it failed its check on films. For about 55 bulk oxide glasses at room temperature, it gave a median 0.8 of the measured value, and 0.65 to 1.1 for eight in ten. About a quarter of those were measured as diffusivities, which we multiplied by our own heat capacities. For 19 oxide and nitride films the median was 0.8 too, but that range was 0.5 to 1.6, and it predicted the changes between one laboratory's films no better than assuming none. In–Zn and In–Ga–Zn oxides read 0.45 to 0.75, and no oxide of Hf or Zr could be checked. Other temperatures are nearly unchecked, and the cold values can be much lower still, as Si₃N₄'s was at 100 K.", "at_300_k_w_per_m_k": 1.11, "along_x_y_and_z_at_300_k_w_per_m_k": [1.11, 1.06, 1.14], "by_temperature_w_per_m_k": {"100 K": 0.522, "150 K": 0.754, "200 K": 0.914, "250 K": 1.03, "300 K": 1.11, "400 K": 1.21, "500 K": 1.28, "600 K": 1.32}}, "dielectric_response": {"method": "Perturbation theory in r²SCAN+rVV10 by our DFT code, on a shifted 2×2×2 mesh, with the ions' part from the harmonic modes at Γ. One soft mode can dominate that part in a cell.", "known_error": "These weren't themselves checked against measurements. In 356 oxide cells both constants were a median 2% above those of a method in VASP, whose static constant erred by about 25% against measured oxides. That one was 1.6 to 1.8 times too high for five of nine films with much La or Zr, and only 0.4 to 0.6 of the four highest measured constants, those of Nb₂O₅, SrTa₂O₆, LaLuO₃ and a bismuth borate.", "electronic_dielectric_constant": 2.51, "static_dielectric_constant": 6.54, "mean_born_charges_e": {"Mg": 2.06, "O": -1.68, "Si": 3.1}}, "run_times": ["r²SCAN+rVV10 relaxation, perturbation theory with a field and Allen–Feldman sums in our DFT code (101 atoms): 404 s on 16 vCPUs (AMD EPYC)."]}